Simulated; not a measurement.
{"formula": "Y2Cl3", "space_group": "C2/m", "property": "relaxed structure and formation energy", "method": {"name": "r²SCAN+rVV10", "program": "dft", "known_error": "On compounds with a large volume per atom in our tests, it missed measured formation enthalpies by 0.06 eV per atom and volumes by 1.7% on average. Its competing phases and elements may have used one too. Put on one zero, their energies agreed within 0.13 meV per atom in nine of ten, but about one magnetic run in fifty ended in another state."}, "notes": ["A learned potential took the relaxation's first steps, and DFT finished it. No distortion of lower symmetry was looked for, except any that an order of spins or orbitals brings, so the crystal may be unstable against one.", "The hull is built from a list of measured and predicted phases of these elements, in the same method. Most of those were relaxed by a learned potential and then loosely by DFT, which in a few left the potential's cell as it was.", "In our tests the cohesive energies of 22 transition metals missed by 0.4 eV per atom on average, and a compound carries its elements' errors in proportion.", "A label such as Y1 counts that element's sites, in the structure's order.", "Our list of phases has no other structure of this formula, so none was compared."], "caution": "Some of these results are doubtful; see the notes after them.", "structure": {"cell": {"a": 15.031, "b": 3.829, "c": 10.038, "beta": 117.7}, "sites": [["Y", "4i", 0.0894, 0, 0.4481], ["Y", "4i", 0.3629, 0, 0.2067], ["Cl", "4i", 0.1581, 0, 0.0111], ["Cl", "4i", 0.2701, 0, 0.3824], ["Cl", "4i", 0.4508, 0, 0.7684]], "relaxed_in": "r²SCAN+rVV10", "before_relaxation": {"source": "a calculated one from the Materials Project", "space_group": "C2/m", "cell": {"a": 15.266, "b": 3.853, "c": 10.181, "beta": 118.48}, "sites": [["Y", "4i", 0.0887, 0, 0.4506], ["Y", "4i", 0.3625, 0, 0.2083], ["Cl", "4i", 0.1592, 0, 0.008], ["Cl", "4i", 0.2708, 0, 0.3822], ["Cl", "4i", 0.4524, 0, 0.7634]]}}, "values": {"formation_energy_eV_per_atom": -2.239, "energy_above_hull_meV_per_atom": 0, "cohesive_energy_eV_per_atom": 4.76, "band_gap_eV": 0.83, "gap_is_direct": false, "least_direct_gap_eV": 0.98, "density_g_per_cm3": 3.69, "volume_Å3_per_atom": 25.57, "magnetic_order": "none", "dimensions_of_bonding": 3, "is_polar": false, "nearest_neighbours_Å": {"Y–Cl": 2.69}, "neighbours": {"Y1": "5 Cl (2 at 2.75, 2 at 2.77 and 1 at 3.08 Å) and 7 Y at 3.30 to 3.83 Å", "Y2": "5 Cl at 2.69 to 2.81 Å and 6 Y (2 at 3.67, 2 at 3.72 and 2 at 3.83 Å)", "Cl1": "3 Y (1 at 2.78 and 2 at 2.81 Å)", "Cl2": "4 Y (1 at 2.71, 2 at 2.77 and 1 at 3.08 Å)", "Cl3": "3 Y (1 at 2.69 and 2 at 2.75 Å)"}, "lowest_mixture_of_other_formulas": [{"formula": "YCl2", "space_group": "R3m", "share_of_atoms": 0.6, "formation_energy_eV_per_atom": -2.414, "structure_is_from": "Alexandria"}, {"formula": "YCl", "space_group": "R-3m", "share_of_atoms": 0.4, "formation_energy_eV_per_atom": -1.824, "structure_is_from": "the Materials Project"}], "energy_above_that_mixture_meV_per_atom": -61}, "measured": ["The measured optical gap is 1.14 eV, at room temperature, from optical reflectance, on a pressed powder, taken here to be of the form with space group C2/m (Wan et al., npj Computational Materials, 2018)."], "notes_on_the_results": {"notes": ["Through its 5 Cl, Y1 shares edges with 4 Y, and corners with 5 Y (Y–Cl–Y 85 to 156°). Through its 5 Cl, Y2 shares edges with 2 Y, and corners with 7 Y (Y–Cl–Y 85 to 156°).", "The formation energy is relative to hcp Y (ferromagnetic in r²SCAN+rVV10, unlike the real metal; the moments lower that metal by about 40 meV per Y atom) and Cl₂ molecules.", "No moments survive from a start with parallel spins.", "The band gap is indirect, from a point near k = (0, 0.3, 0) to a point near k = (1, 0.43, 0). The least direct gap lies at a point near k = (0, 0.34, 0). Here k is in the reciprocal axes of the conventional cell.", "At its size, the gap in r²SCAN+rVV10 is typically 20 to 40% too narrow, by our tests, and can be under half the real one."]}, "run_times": {"relaxation_and_ground_state": ["r²SCAN+rVV10 single point (10 atoms, 40 k-points, spin-polarised): 23 s on 4 vCPUs (AMD EPYC).", "r²SCAN+rVV10 single point, 2 runs (10 atoms): 6 s (200 k-points) and 9 s (192 k-points) on 16 vCPUs (AMD EPYC).", "r²SCAN+rVV10 relaxation (10 atoms, 81 k-points, 7 steps): 9 s on 16 vCPUs (AMD EPYC).", "r²SCAN+rVV10 single point with band energies, 2 runs (10 atoms, 96 k-points): 5 s (bands at 58 k-points) and 10 s (bands at 142 k-points) on 16 vCPUs (AMD EPYC).", "r²SCAN+rVV10 single point with band energies (10 atoms, 96 k-points, bands at 15 k-points): 16 s on 4 vCPUs (AMD EPYC).", "Together these used 13 vCPU-minutes."]}}